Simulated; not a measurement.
{"formula": "Ti3VS6", "space_group": "P-31c", "property": "magnetic moments under pressure", "method": {"name": "r²SCAN, from cells of slightly less and more volume with the shape and atoms relaxed, at 0 K", "program": "dft", "known_error": "In our tests of r²SCAN on three strongly magnetic metals, the net moment's fall with pressure was within 12% of the measured one in two of them, but three times too small in YFe₂, and in 29 crystals whose d ln m/d ln V was 1 or more, another meta-GGA found no magnetic order in half, and typically differed by a factor of two in the rest."}, "notes": ["The remaining notes are on the crystal's structure and ground state.", "Without a U, r²SCAN can turn an insulating sulfide or selenide with moments into a metal, as r²SCAN did GaV₄S₈ in our tests, though most such metals had no gap in HSE06 either.", "r²SCAN can give a metal moments that are too large, or that the real one lacks, and can choose the wrong order."], "values": {"log_moment_slope_with_log_volume": 1.01, "hydrostatic_bulk_modulus_GPa": 74.8}, "structure": {"cell": {"a": 5.908, "c": 11.735}, "sites": [["Ti", "2b", 0, 0, 0], ["Ti", "4f", "1/3", "2/3", 0.5051], ["V", "2c", "1/3", "2/3", 0.25], ["S", "12i", 0.0045, 0.3355, 0.1236]], "relaxed_in": "r²SCAN", "starting_structure": "a calculated one from the Open Quantum Materials Database"}, "ground_state": {"method": "r²SCAN", "program": "dft", "energy_above_hull_meV_per_atom": 0, "magnetic_order": "antiferromagnetic"}, "notes_on_the_results": {"notes": ["With 2% less and more volume (steps of 0.02 in ln V), and the shape and atoms relaxed, in the same magnetic order, the pressure changes by +1.57 and −1.42 GPa, which is a bulk modulus of 74.8 GPa. Each 1% of volume changes a by 0.29% and c by 0.43%.", "The integral of the spin density's size, which is 0.28 μB per atom, changes by −2.01% when squeezed and by +2.05% when stretched, so d ln m/d ln V is 1.01."]}, "run_times": {"this_property": ["r²SCAN relaxation in a fixed cell, 5 runs (20 atoms, 324 k-points, spin-polarised): from 25 s (1 step) to 2.5 min (4 steps) on 16 vCPUs, summing to 8.8 min."]}}